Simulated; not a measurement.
{"formula": "Li2ThCl8", "space_group": "C2/m", "property": "spin–orbit splittings at the band edges", "method": {"name": "r²SCAN with spin–orbit coupling", "program": "dft", "known_error": "In our tests on 11 semiconductors with no atom heavier than tellurium, r²SCAN's split-off energies were typically 5% under the measured ones (in Carrier and Wei, arXiv:cond-mat/0403409), while its gaps are usually too narrow, and its spin splittings have had only one test against measurement (Sakano et al., arXiv:1205.3005)."}, "notes": ["The bands, and so the gap, were made self-consistent with spin–orbit coupling, with no atom moved.", "The crystal has an inversion, which with time reversal keeps every level twofold, so no band's spins are split.", "Coordinates of k are in the reciprocal axes of the conventional cell.", "The remaining notes are on the crystal's structure and ground state.", "The gap of a halide in r²SCAN+rVV10 is typically 25 to 35% too narrow, by our tests."], "structure": {"cell": {"a": 10.534, "b": 10, "c": 6.606, "beta": 112.78}, "sites": [["Li", "4i", 0.1983, 0, 0.6716], ["Th", "2a", 0, 0, 0], ["Cl", "4i", 0.2431, 0, 0.3539], ["Cl", "4i", 0.4562, 0, 0.8346], ["Cl", "8j", 0.1015, 0.1762, 0.7958]], "relaxed_in": "r²SCAN+rVV10", "starting_structure": "a calculated one from the Alexandria database"}, "values": {"r²SCAN_gap_without_the_coupling_eV": 2.86, "r²SCAN_gap_with_the_coupling_eV": 2.86, "valence_top_at": "zone-boundary point k = (0, 1, 0)", "conduction_bottom_at": "near k = (0.5, 0.33, −0.5)", "valence_spin_splitting_meV": 0, "valence_spin_splitting_coefficient_α_eV_Å": 0, "conduction_spin_splitting_meV": 0, "conduction_spin_splitting_coefficient_α_eV_Å": 0}, "ground_state": {"method": "r²SCAN+rVV10", "program": "dft", "energy_above_hull_meV_per_atom": 116, "magnetic_order": "none"}, "notes_on_the_results": {"notes": ["Without the coupling, neither edge is a threefold level that lies clear of the other bands, so no split-off energy is given."]}, "run_times": {"this_property": ["r²SCAN single point, 2 runs (11 atoms): 8 s (36 k-points) and 16 s (120 k-points) on 4 vCPUs (Intel Xeon).", "r²SCAN single point with band energies (11 atoms, 36 k-points, bands at 80 k-points): 11 s on 16 vCPUs (Intel Xeon).", "r²SCAN single point with band energies, 2 runs (11 atoms, 36 k-points): 10 s (bands at 15 k-points) and 15 s (bands at 47 k-points) on 4 vCPUs (Intel Xeon).", "r²SCAN+SOC single point with band energies (11 atoms, 36 k-points, with a search for the band edges over many further k-points): 16 s on 16 vCPUs (Intel Xeon).", "Together these used 10 vCPU-minutes."]}}